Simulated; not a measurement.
{"property": "core-level binding energies and their shifts (XPS)", "surface": "bare GaAs(110)", "species": "HfCp(NMe2)3 ((cyclopentadienyl)tris(dimethylamido)hafnium), adsorbed whole. 1 of its N is bonded to 1 Ga of the surface.", "structure_from": "r²SCAN+rVV10 in our DFT code relaxed it, after a search with a learned potential. It's the lowest structure found in which the adsorbate stays whole, and its reactions, which may lead lower, weren't searched for. In that functional it lies at -1.41 eV from the clean slab and the free adsorbate.", "series": ["Core levels after adsorption of compounds of Hf on bare GaAs(110), changing the ligands", "Core levels after adsorption of HfCp(NMe2)3 on the bare (110) faces of zinc-blende semiconductors, changing the compound"], "slab": "The slab was cut from the bulk crystal, with 5 atomic layers and a bare, relaxed back. The lowest 2 are held. Here its cell has 30 Ga, 30 As, Hf, 11 C, 23 H and 3 N in all, on 1.35 nm², which makes 0.74 of the added species per nm².", "definition": "A binding energy is the energy that takes one electron out of that atom's core shell, with the other electrons relaxed and the nuclei held, as in the main line of an X-ray photoelectron spectrum (XPS). It counts from the clean face's vacuum level, with the substrate's own lines held where they are on the clean face, as spectra are aligned in practice. A measured spectrum counts from the sample's Fermi level, and so lies several eV lower, so it's the distances between the lines here, the substrate's included, that compare with one. A shift is this line less the other, so that a positive one is a higher binding energy. Its initial-state part is the change in the depth of the shell's Kohn–Sham level without a hole, and its final-state part is the rest, which is negative where the hole is better screened. Satellites, multiplets and vibrations are left out.", "method": "Plane-wave PAW DFT in VASP 6.6.1, in r²SCAN, HSE06 and PBEsol, all on that one structure, with a cutoff of 450 eV, real-space projectors, Gaussian smearing of 0.05 eV, a shifted 2×2 mesh, and the Coulomb kernel cut off across the vacuum. The PAW files are Ga_d, As_GW, Hf_sv_GW, C, H and N_GW. Each energy is the difference of two self-consistent total energies, with and without the hole (ΔSCF). The hole is spherical and has no spin, and the rest of the core is frozen. The runs have no spin. The electron leaves the slab. Our own classical correction turns the thin slab, with a hole in every cell, into a thick solid with one hole. It treats the hole as a charge in a layered dielectric (after Komsa and Pasquarello, Phys. Rev. Lett. 110, 095505, 2013), whose permittivity is the slab's own answer to a field in r²SCAN. With a hole the bands' fillings are held, with few or no empty bands, so VASP's warnings of too few bands and of their order are expected. The energy is minimised until a step gains under 3 meV, or for at most 16 steps (twice, if those still gain over 30), in PBEsol from the ground state's orbitals, and then in each other functional from the last one's. That aims at the state which grows out of the ground state, though where the hole pulls an empty level down, electrons can drift into it. HSE06 took one point of that mesh, plus r²SCAN's change from there to the whole mesh. Charges are Bader's, from critic2, and count the hole's own. They're only a rough guide to a shift, since a hole makes its atom's basin swell, and the border between two atoms of one element moves easily. So a species' gain of Bader electrons overstates what the hole draws from the slab, most of all where its atom is bonded to the surface. A bond here is a distance within about 0.4 Å of the sum of two covalent radii.", "scale": "The calculation gives only differences, so each functional is made to match one measured line of each element, which no shift depends on: Hf 4f7/2 at 14.2 eV from the Fermi level in hafnium (as given by the X-Ray Data Booklet), with HSE06 made to match r²SCAN on HfCl4 gas instead; N 1s at 405.52 eV in NH3 gas (as given by Jana and Herbert, 2023); C 1s at 290.84 eV in CH4 gas (as given by Wang and Chong, 2025); Ga 2p3/2 at 1116.4 eV from the Fermi level in gallium (as given by the X-Ray Data Booklet), with HSE06 made to match r²SCAN on GaMe3 gas instead; As 3d5/2 at 41.7 eV from the Fermi level in arsenic (as given by the X-Ray Data Booklet), with HSE06 made to match r²SCAN on AsH3 gas instead. ", "known_errors": "Our lab check was on bare and ended faces of Si, Ge, diamond and SiC, small organic molecules on Si and Ge, and bare III–V faces. r²SCAN missed 31 measured shifts between two lines of one element in one sample by 0.12 eV on average, or 25% of their mean size (HSE06 by 0.12 eV and PBEsol by 0.14 eV), and by 0.6 at most, and had the right sign in 24 of the 25 of 0.2 eV or more. It missed 6 distances between lines of unlike elements by 0.17 eV on average, or 0.06% (HSE06 by 0.16 eV and PBEsol by 0.24 eV), and by 0.3 at most. In a change of those from one species or surface to another it missed by 0.23 eV, or 25% of the changes' mean size. That met our own marks. It had no case like this one, with such a species on this sort of substrate, so these values' errors may be larger. A transition metal's own line in a compound is less sure: r²SCAN missed 6 measured shifts of Ti, Cr, Fe and Co between gases by 0.45 eV on average, or 18% (HSE06 by 0.30 eV). The scale of Hf, Ga and As is set in a metallic crystal, and carries over to other materials less well. On such scales r²SCAN's binding energies of gases were off from measurements by -0.1 to +0.1 eV for Sn, -1.2 to -0.3 eV for Ti, -1.1 to -0.3 eV for Cr, +0.3 to +0.4 eV for Fe and +0.2 to +0.9 eV for Co (at most 0.3%), and no other element was tested. A distance between such a line and another element's has that error too, and shifts between like compounds should be surer. On the molecules by which we chose the PAW files, r²SCAN's shifts differed on average from those of all-electron PySCF, whose whole core relaxes, by 0.04 eV for Hf (2%; 3 molecules; 0.25 eV in the final-state part alone), 0.04 eV for N (1%; 8 molecules; 0.02 eV in the final-state part alone), 0.05 eV for C (1%; 10 molecules; 0.03 eV in the final-state part alone), 0.04 eV for Ga (2%; 4 molecules; 0.29 eV in the final-state part alone) and 0.07 eV for As (3%; 3 molecules; 0.03 eV in the final-state part alone). In tests on a few insulators and semiconductors, a line moved by 0.03 eV on average and 0.16 at most with the holes twice as far apart, at the same coverage (21 holes, in PBEsol); by 0.03 eV on average and 0.10 at most with a thicker slab (9 holes, in PBEsol); by 0.01 eV on average and 0.08 at most with a finer k-mesh (15 holes, in PBEsol); by 0.03 eV on average and 0.13 at most with a cutoff of 600 eV and exact projectors (9 holes, in r²SCAN). Between our thin slabs of one compound, the distance of the substrate's own lines from each other varies by up to about 0.4 eV (0.7 in SrTiO₃). No shift of a surface species from a free molecule was checked against measurements, and such a one also has the error of the face's vacuum level. The lines are for this coverage, and include the field of the species in the other cells. In three PBEsol tests outside metals, a quarter of the coverage moved a line by 0.14 to 0.37 eV, or 14 to 27% of the species' change to the vacuum level. A line also depends on its structure: bonds 0.02 Å shorter moved one molecule's Hf 4f by 0.22 eV.", "substrate": {"about": "Its own lines are of a hole on one atom near the clean slab's middle, which is only 4 Å under its outermost atoms, moved by their initial-state shifts to the mean of that element's atoms there.", "binding_energy_eV": {"Ga 2p3/2": {"r²SCAN": 1121.82, "HSE06": 1121.84, "PBEsol": 1121.66}, "As 3d5/2": {"r²SCAN": 45.7, "HSE06": 45.74, "PBEsol": 45.76}}, "electronic_permittivity_in_the_slab's_middle_in_r²SCAN": 11.8, "change_of_the_vacuum_level_from_the_clean_face's_in_r²SCAN_eV": -1.16}, "lines": [{"line": "Hf 4f7/2", "atom": "Hf1", "which_is": "Hf in HfCp(NMe2)3, bonded to 3 N and 5 C", "atoms_like_it_with_itself": 1, "bond_lengths_ang": {"N": [2.02, 2.05, 2.3], "C": [2.49, 2.5, 2.52, 2.54, 2.55]}, "height_over_the_clean_face's_outermost_heavy_atom_ang": 3.1, "binding_energy_eV": {"r²SCAN": 21.07, "HSE06": 20.98, "PBEsol": 20.76}, "shifts": [{"from": "free HfCp(NMe2)3's Hf bonded to 3 N and 5 C", "eV": {"r²SCAN": 0.63, "HSE06": 0.6, "PBEsol": 0.59}, "initial-state_part_in_r²SCAN_eV": 1.86, "final-state_part_in_r²SCAN_eV": -1.23}], "in_r²SCAN": {"bader_charge_without_and_with_the_hole_e": [2.27, 2.19], "species'_gain_of_bader_electrons_with_the_hole": 0.22, "correction_for_the_hole's_images_already_included_eV": 2.88}}, {"line": "N 1s", "atom": "N2", "which_is": "N in HfCp(NMe2)3, bonded to 2 C and Hf, and to Ga of the surface", "atoms_like_it_with_itself": 1, "bond_lengths_ang": {"C": [1.47, 1.48], "Hf": [2.3], "surface Ga": [2.05]}, "height_over_the_clean_face's_outermost_heavy_atom_ang": 1.7, "binding_energy_eV": {"r²SCAN": 403.47, "HSE06": 403.51, "PBEsol": 403.6}, "shifts": [{"from": "free HfCp(NMe2)3's N bonded to 2 C and Hf (the mean of 3 such atoms, at 402.88 eV in r²SCAN, which lie from 402.71 to 402.98)", "eV": {"r²SCAN": 0.6, "HSE06": 0.64, "PBEsol": 0.52}, "initial-state_part_in_r²SCAN_eV": 2.23, "final-state_part_in_r²SCAN_eV": -1.63}], "in_r²SCAN": {"bader_charge_without_and_with_the_hole_e": [-1.28, -1.21], "species'_gain_of_bader_electrons_with_the_hole": 0.27, "correction_for_the_hole's_images_already_included_eV": 2.61}}, {"line": "C 1s", "atom": "C3", "which_is": "C in HfCp(NMe2)3, bonded to 3 H and N", "atoms_like_it_with_itself": 6, "bond_lengths_ang": {"H": [1.09, 1.09, 1.1], "N": [1.47]}, "height_over_the_clean_face's_outermost_heavy_atom_ang": 1.6, "binding_energy_eV": {"r²SCAN": 290.28, "HSE06": 290.27, "PBEsol": 290.2}, "shifts": [{"from": "free HfCp(NMe2)3's C bonded to 3 H and N", "eV": {"r²SCAN": -0.47, "HSE06": -0.49, "PBEsol": -0.53}, "initial-state_part_in_r²SCAN_eV": 1.2, "final-state_part_in_r²SCAN_eV": -1.67}], "in_r²SCAN": {"bader_charge_without_and_with_the_hole_e": [0.31, -0.82], "species'_gain_of_bader_electrons_with_the_hole": 0.17, "range_of_the_like_atoms'_initial-state_shifts_from_this_one_eV": [-0.13, 0.28], "correction_for_the_hole's_images_already_included_eV": 2.61}}, {"line": "N 1s", "atom": "N4", "which_is": "N in HfCp(NMe2)3, bonded to 2 C and Hf", "atoms_like_it_with_itself": 2, "bond_lengths_ang": {"C": [1.45, 1.45], "Hf": [2.05]}, "height_over_the_clean_face's_outermost_heavy_atom_ang": 4.8, "binding_energy_eV": {"r²SCAN": 403.15, "HSE06": 403.12, "PBEsol": 403.32}, "shifts": [{"from": "free HfCp(NMe2)3's N bonded to 2 C and Hf (the mean of 3 such atoms, at 402.88 eV in r²SCAN, which lie from 402.71 to 402.98)", "eV": {"r²SCAN": 0.27, "HSE06": 0.24, "PBEsol": 0.24}, "initial-state_part_in_r²SCAN_eV": 1.44, "final-state_part_in_r²SCAN_eV": -1.17}], "in_r²SCAN": {"bader_charge_without_and_with_the_hole_e": [-1.28, -1.2], "species'_gain_of_bader_electrons_with_the_hole": 0.18, "range_of_the_like_atoms'_initial-state_shifts_from_this_one_eV": [0.0, 0.17], "correction_for_the_hole's_images_already_included_eV": 3.05}}, {"line": "C 1s", "atom": "C5", "which_is": "C in HfCp(NMe2)3, bonded to H, 2 C and Hf", "atoms_like_it_with_itself": 5, "bond_lengths_ang": {"H": [1.08], "C": [1.42, 1.42], "Hf": [2.5]}, "height_over_the_clean_face's_outermost_heavy_atom_ang": 3.2, "binding_energy_eV": {"r²SCAN": 289.91, "HSE06": 289.96, "PBEsol": 289.93}, "shifts": [{"from": "free HfCp(NMe2)3's C bonded to H, 2 C and Hf", "eV": {"r²SCAN": -0.02, "HSE06": -0.07, "PBEsol": -0.05}, "initial-state_part_in_r²SCAN_eV": 1.19, "final-state_part_in_r²SCAN_eV": -1.21}], "in_r²SCAN": {"bader_charge_without_and_with_the_hole_e": [-0.27, -1.33], "species'_gain_of_bader_electrons_with_the_hole": 0.14, "range_of_the_like_atoms'_initial-state_shifts_from_this_one_eV": [-0.11, 0.04], "correction_for_the_hole's_images_already_included_eV": 2.88}}, {"line": "Ga 2p3/2", "atom": "Ga6", "which_is": "surface Ga bonded to 3 As, and to N of the species", "atoms_like_it_with_itself": 1, "bond_lengths_ang": {"As": [2.44, 2.46, 2.52], "species N": [2.05]}, "height_over_the_clean_face's_outermost_heavy_atom_ang": -0.2, "binding_energy_eV": {"r²SCAN": 1121.71, "HSE06": 1121.75, "PBEsol": 1121.54}, "shifts": [{"from": "the substrate's own line", "eV": {"r²SCAN": -0.11, "HSE06": -0.09, "PBEsol": -0.11}, "initial-state_part_in_r²SCAN_eV": -0.38, "final-state_part_in_r²SCAN_eV": 0.27}], "in_r²SCAN": {"bader_charge_without_and_with_the_hole_e": [0.87, 0.84], "correction_for_the_hole's_images_already_included_eV": 2.42}}], "agreement_of_the_functionals": {"shifts_whose_sign_they_agree_on": 4, "shifts_whose_sign_they_disagree_on": 0, "other_shifts_within_0.1_eV_of_zero_in_one_or_more": 2, "their_mean_span": "0.05 eV, or 15% of the shifts' mean size"}, "clean_face's_top_atoms'_binding_energies_in_r²SCAN_eV": ["Ga bonded to 3 As, 0.7 Å deep: 1122.11"], "structure": {"about": "In Å, with z along the outward normal. The atoms with lines are numbered, and the rest of the species and the slab's nearest atoms follow.", "cell_ang": [[11.98, 0.0, 0.0], [0.0, 11.295, 0.0], [0.0, 0.0, 26.0]], "atoms": ["Hf1 0.00 0.00 0.00", "N2 -0.96 -1.48 -1.47", "C3 -0.17 -2.72 -1.54", "N4 -0.40 -1.19 1.62", "C5 -1.87 1.65 0.05", "Ga6 -0.99 -0.76 -3.38", "C 0.08 2.27 1.09", "C 0.22 2.53 -0.30", "C -0.98 2.15 -0.93", "C -1.22 1.74 1.30", "H 0.83 2.43 1.85", "H 1.10 2.91 -0.80", "H -1.19 2.21 -1.99", "H -2.87 1.30 -0.14", "H -1.62 1.44 2.26", "C 2.59 -1.27 -0.15", "N 2.01 0.03 0.14", "C 3.06 1.03 0.23", "H 3.11 -1.29 -1.12", "H 3.33 -1.55 0.62", "H 1.84 -2.06 -0.16", "H 2.67 1.99 0.56", "H 3.83 0.71 0.95", "H 3.56 1.17 -0.74", "C -2.31 -1.87 -1.02", "H -2.94 -0.99 -0.85", "H -2.80 -2.50 -1.77", "H -2.24 -2.45 -0.09", "H -0.70 -3.47 -2.14", "H 0.79 -2.55 -2.02", "H -0.01 -3.16 -0.55", "C -1.73 -1.31 2.20", "C 0.57 -1.76 2.53", "H -1.77 -0.83 3.19", "H -2.49 -0.84 1.57", "H -2.01 -2.36 2.33", "H 1.59 -1.63 2.17", "H 0.39 -2.84 2.68", "H 0.51 -1.29 3.52", "As -3.04 0.56 -3.25", "As 1.11 0.50 -3.19", "As -0.93 -2.49 -5.21", "Ga 3.06 -0.73 -3.83", "As 1.13 -5.34 -3.17", "As -6.92 0.46 -3.19", "As -2.91 -5.27 -3.15", "Ga -0.91 -6.45 -3.84", "Ga -4.95 -0.73 -3.87", "As -0.93 -8.25 -5.43", "Ga 1.03 -3.99 -5.26"]}, "run_times": ["the ground state of a slab in VASP, in PBEsol and then r²SCAN, with its answer to a field (98 atoms): 1,146 s on 16 vCPUs (Intel Xeon).", "the ground state of a slab in VASP, in PBEsol and then r²SCAN and then HSE06 (98 atoms): 2,383 s on 16 vCPUs (AMD EPYC).", "a core hole of a slab in VASP, in PBEsol and then r²SCAN, 6 runs (98 atoms): 453 to 806 s each on 16 vCPUs (AMD EPYC, Intel Xeon).", "a core hole of a slab in VASP, in PBEsol and then r²SCAN and then HSE06, 6 runs (98 atoms): 993 to 2,250 s each on 16 vCPUs (AMD EPYC, Intel Xeon)."]}